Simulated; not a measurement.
{"formula": "TaNb2Ge", "space_group": "I-4", "property": "plasma frequency and Fermi velocity", "method": {"name": "r²SCAN", "program": "The DFT code and BoltzTraP2 26.3.1", "known_error": "In our tests on 28 metals, its plasma frequencies missed the measured ones by 13% in the median and were mostly too high, most of all in the magnets Fe and FeSn, at 1.7 and 2.6 times the measured."}, "notes": ["BoltzTraP2 interpolated the bands from 2129 irreducible k-points. The sums over the Fermi surface are at 300 K, without spin–orbit coupling. The plasma frequency is Drude's, unscreened. All electrons are taken to have one mean free path λ, which isn't calculated. Correlations that make electrons heavier are left out."], "values": {"plasma_frequency_eV": 1.42, "rms_fermi_velocity_1e5_m_per_s": 1.54, "resistivity_times_mean_free_path_1e-16_ohm_m2": 40.8, "lowest_plasma_frequency_eV": 1.14, "highest_plasma_frequency_eV": 1.55, "resistivity_times_mean_free_path_along_best_axis_1e-16_ohm_m2": 35.5, "resistivity_times_mean_free_path_along_worst_axis_1e-16_ohm_m2": 58.4}, "structure": {"cell": {"a": 10.36, "c": 5.197}, "sites": [["Ta", "8g", 0.193, 0.2159, 0.2407], ["Nb", "8g", 0.0132, 0.6452, 0.9844], ["Nb", "8g", 0.0819, 0.0967, 0.767], ["Ge", "8g", 0.0254, 0.7089, 0.4823]], "relaxed_in": "r²SCAN", "starting_structure": "a calculated one from the Alexandria database"}, "ground_state": {"method": "r²SCAN", "program": "dft", "energy_above_hull_meV_per_atom": 46, "magnetic_order": "none"}, "notes_on_the_results": {"notes": ["The plasma frequency is 1.55 eV in the ab plane and 1.14 along c, with a root mean square of 1.42. On their own k-mesh, these sums have 0.57 states per eV and atom at the Fermi level.", "The resistivity times λ is 35.5 × 10⁻¹⁶ Ω m² in the ab plane and 58.4 along c, with a harmonic mean of 40.8."]}, "run_times": {"this_property": ["r²SCAN single point with band energies, 10 runs (16 atoms, 160 k-points): from 17 s (bands at 50 k-points) to 2.7 min (bands at 1,064 k-points) on 16 vCPUs, summing to 13 min.", "BoltzTraP2, band interpolation and Boltzmann transport, 5 runs (16 atoms, 8 bands): from 3 s (50 irreducible k-points) to 20 s (2,129 irreducible k-points) on 4 vCPUs (AMD EPYC), summing to 35 s.", "Together these used 3.6 vCPU-hours."]}}